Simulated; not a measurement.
{"formula": "Rb2AcBiSe4", "space_group": "P2/m", "property": "relaxed structure and formation energy", "method": {"name": "r²SCAN+rVV10", "program": "dft", "known_error": "On compounds with a large volume per atom in our tests, it missed measured formation enthalpies by 0.06 eV per atom and volumes by 1.7% on average."}, "notes": ["A learned potential took the relaxation's first steps, and DFT finished it. No distortion of lower symmetry was looked for, except any that an order of spins or orbitals brings, so the crystal may be unstable against one.", "The values with spin–orbit coupling rest on a further run, with no atom moved. All the others leave it out. In our tests on four compounds of Pb, formation energies lay 0.12 eV per atom below measured enthalpies on average without the coupling, and 0.03 below with it.", "The hull is built from a list of measured and predicted phases of these elements, in the same method. Most of those were relaxed by a learned potential and then loosely by DFT, which in a few left the potential's cell as it was.", "Without spin–orbit coupling, which lowers free atoms of Tl, Pb, Bi and Po, the cohesive energy is too high.", "A label such as Rb1 counts that element's sites, in the structure's order.", "The formation energy is relative to bcc Rb, rhombohedral Bi, fcc Ac and trigonal Se.", "Our list of phases has no other structure of this formula, so none was compared.", "Actinium has no stable isotope, so this crystal is radioactive.", "Without spin–orbit coupling, the gap in r²SCAN+rVV10 of a compound of Pb, Bi or Po can be far wider than the real one, as it is in PbTe and Bi₂Te₃.", "With spin–orbit coupling a gap in r²SCAN+rVV10 is usually too narrow, so it needn't be nearer the real one than the gap without."], "values": {"formation_energy_eV_per_atom": -1.493, "energy_above_hull_meV_per_atom": 11, "cohesive_energy_eV_per_atom": 3.85, "band_gap_eV": 2.05, "gap_is_direct": false, "least_direct_gap_eV": 2.19, "density_g_per_cm3": 5.67, "volume_Å3_per_atom": 33.8, "magnetic_order": "none", "formation_energy_with_spin_orbit_eV_per_atom": -1.454, "band_gap_with_spin_orbit_eV": 1.6, "least_direct_gap_with_spin_orbit_eV": 1.73, "dimensions_of_bonding": 3, "is_polar": false, "nearest_neighbours_Å": {"Bi–Se": 2.99, "Ac–Se": 3.09, "Rb–Se": 3.4}, "neighbours": {"Rb1": "6 Se (2 at 3.40 and 4 at 3.41 Å) [RbSe₆ octahedron, angles 78 to 102°]", "Rb2": "6 Se at 3.50 Å [RbSe₆ octahedron, angles 79 to 101°]", "Bi": "6 Se (2 at 2.99 and 4 at 3.01 Å) [BiSe₆ octahedron, angles 85 to 95°]", "Ac": "6 Se (4 at 3.09 and 2 at 3.10 Å) [AcSe₆ octahedron, angles 85 to 95°]", "Se1": "2 Bi at 3.01 Å, 1 Ac at 3.10 Å and 3 Rb (1 at 3.40 and 2 at 3.50 Å)", "Se2": "1 Bi at 2.99 Å, 2 Ac at 3.09 Å and 3 Rb (2 at 3.41 and 1 at 3.50 Å)"}, "lowest_mixture_of_other_formulas": [{"formula": "RbAcSe2", "space_group": "R-3m", "share_of_atoms": 0.5, "formation_energy_eV_per_atom": -2.092, "structure_is_by_analogy": true}, {"formula": "RbBiSe2", "space_group": "R-3m", "share_of_atoms": 0.5, "formation_energy_eV_per_atom": -0.917, "structure_is_by_analogy": true}], "energy_above_that_mixture_meV_per_atom": 11}, "structure": {"cell": {"a": 7.669, "b": 4.441, "c": 8.342, "beta": 107.87}, "sites": [["Rb", "1a", 0, 0, 0], ["Rb", "1e", 0.5, 0.5, 0], ["Bi", "1f", 0, 0.5, 0.5], ["Ac", "1g", 0.5, 0, 0.5], ["Se", "2m", 0.2248, 0, 0.7061], ["Se", "2n", 0.2525, 0.5, 0.2893]], "relaxed_in": "r²SCAN+rVV10", "before_relaxation": {"source": "a calculated one from the Alexandria database", "space_group": "P2/m", "cell": {"a": 7.741, "b": 4.495, "c": 8.468, "beta": 107.89}, "sites": [["Rb", "1a", 0, 0, 0], ["Rb", "1e", 0.5, 0.5, 0], ["Bi", "1f", 0, 0.5, 0.5], ["Ac", "1g", 0.5, 0, 0.5], ["Se", "2m", 0.2247, 0, 0.7031], ["Se", "2n", 0.2545, 0.5, 0.2926]]}}, "notes_on_the_results": {"notes": ["Through its 6 Se, Bi shares edges with 2 Bi and 4 Ac. Through its 6 Se, Ac shares edges with 4 Bi and 2 Ac. That count leaves out Rb.", "No moments survive from a start with parallel spins.", "The band gap is indirect, from the zone-boundary point k = (0, 0.5, 0.5) to the zone-boundary point k = (0, 0, 0.5). The least direct gap lies at the zone-boundary point k = (0.5, 0, 0). Here k is in the reciprocal axes of the conventional cell."]}, "run_times": {"relaxation_and_ground_state": ["The learned potential PET-MAD, first guess at the structure, which DFT may not use (8 atoms): 8 s on 4 vCPUs (AMD EPYC).", "r²SCAN+rVV10 single point, 3 runs (8 atoms): from 24 s (140 k-points) to 39 s (32 k-points, spin-polarised) on 4 vCPUs, summing to 99 s.", "r²SCAN+rVV10 relaxation (8 atoms, 32 k-points, 5 steps): 88 s on 4 vCPUs (Intel Xeon).", "r²SCAN+rVV10 single point with band energies (8 atoms, 36 k-points, bands at 97 k-points): 19 s on 16 vCPUs (AMD EPYC).", "r²SCAN+rVV10 single point with band energies, 2 runs (8 atoms, 36 k-points): 18 s (bands at 36 k-points) and 40 s (bands at 8 k-points) on 4 vCPUs.", "r²SCAN+rVV10+SOC single point with band energies, 2 runs (8 atoms, 32 k-points): 28 s (bands at 11 k-points) and 3.4 min (with a search for the band edges over many further k-points) on 16 vCPUs (AMD EPYC).", "Together these used 84 vCPU-minutes."]}}